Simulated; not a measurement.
{"formula": "Na2In2GeSe6", "space_group": "Cc", "property": "relaxed structure and ground state", "method": {"name": "r²SCAN", "program": "dft", "in_general": "The crystal is relaxed with density functional theory in a plane-wave PAW code, using r²SCAN, a meta-GGA functional, with spin. DFT starts from a learned potential's guess (PET-MAD or PET-OMat) where that lies near the starting structure, and from the starting structure too where the guess goes far. A few collinear magnetic orders are tried wherever a moment survives, and the relaxation keeps the starting symmetry unless such an order lowers it. All this is at 0 K, for perfectly ordered crystals, without zero-point energy, spin–orbit coupling, a Hubbard U or long-range dispersion forces."}, "values": {"volume_Å3_per_atom": 29.36, "density_g_per_cm3": 4.23, "formation_energy_eV_per_atom": -0.846, "cohesive_energy_eV_per_atom": 3.21, "band_gap_eV": 1.9, "least_direct_gap_eV": 1.9, "magnetic_order": "none"}, "structure": {"cell": {"a": 12.735, "b": 8.271, "c": 12.939, "beta": 108.56}, "sites": [["Na", "4a", 0, 0.0742, 0], ["Na", "4a", 0.22, 0.2916, 0.6763], ["In", "4a", 0.0411, 0.4198, 0.3159], ["In", "4a", 0.3586, 0.0589, 0.0125], ["Ge", "4a", 0.2949, 0.2229, 0.2569], ["Se", "4a", 0.0223, 0.2776, 0.4867], ["Se", "4a", 0.2159, -0.0013, 0.8182], ["Se", "4a", 0.2186, 0.2453, 0.067], ["Se", "4a", 0.2534, 0.4581, 0.3418], ["Se", "4a", 0.4196, 0.1996, 0.631], ["Se", "4a", 0.4896, 0.2283, 0.3051]], "relaxed_in": "r²SCAN", "starting_structure": "a measured one from the Crystallography Open Database", "before_relaxation": {"space_group": "Cc", "cell": {"a": 12.707, "b": 8.116, "c": 12.76, "beta": 108.7}, "sites": [["Na", "4a", 0, 0.0736, 0], ["Na", "4a", 0.2173, 0.317, 0.6601], ["In", "4a", 0.0325, 0.4233, 0.3082], ["In", "4a", 0.3487, 0.0663, 0.0032], ["Ge", "4a", 0.2877, 0.2244, 0.2525], ["Se", "4a", 0.0147, 0.2762, 0.4789], ["Se", "4a", 0.208, 0.006, 0.8069], ["Se", "4a", 0.2128, 0.2582, 0.0606], ["Se", "4a", 0.2452, 0.4588, 0.341], ["Se", "4a", 0.4122, 0.1953, 0.6214], ["Se", "4a", 0.4817, 0.2344, 0.2987]]}}, "measured": ["Measured at an unlisted temperature: a = 12.707 Å, b = 8.116 Å, c = 12.760 Å and β = 108.70° (Zhou et al., Dalton Transactions, 2016; COD 7038848). The relaxed volume is 3.6% larger. In the measured cell, the relaxed fractional coordinates put every atom within 0.25 Å of its measured place."], "notes_on_the_results": {"notes": ["Relaxed Na₂In₂GeSe₆: space group Cc, 22 atoms in the primitive cell, 29.36 Å³ per atom, 4.23 g/cm³", "Neighbours: Na1 has 5 Se at 2.92 to 3.17 Å [distorted NaSe₅ trigonal bipyramid]. Na2 has 4 Se (1 at 2.89, 2 at 2.91 and 1 at 3.05 Å) [NaSe₄, with angles of 96 to 122°]. In1 and In2 have 4 Se at 2.58 to 2.64 Å [InSe₄ tetrahedron, angles 93 to 117°]. Ge has 4 Se (2 at 2.35, 1 at 2.36 and 1 at 2.37 Å) [GeSe₄ tetrahedron, angles 103 to 117°]. Se1 and Se5 have 2 In at 2.58 to 2.60 Å (100 to 102° apart) and 2 Na at 2.89 to 2.93 Å. Se2, Se3 and Se6 have 1 Ge at 2.35 to 2.36 Å, 1 In at 2.62 to 2.64 Å (Ge–Se–In 98 to 103°) and 1 Na at 2.97 to 3.05 Å. Se4 has 1 Ge at 2.37 Å, 1 In at 2.64 Å and 2 Na at 2.91 and 3.17 Å. The shortest In–Ge distance is 3.76 Å, Na–Ge 3.78 Å and In–In 3.96 Å.", "DFT ends in this structure both from the starting structure and from a learned potential's guess.", "Formation energy: −0.846 eV per atom, from bcc Na (space group Im-3m), tetragonal In (space group I4/mmm), Ge (space group Fd-3m) and trigonal Se (space group P3_121).", "Magnetism: no moments survive from a start with parallel spins.", "Band gap (r²SCAN): 1.90 eV, direct, at Γ. The valence bands are as high at a point near k = (0, 0.17, 0), to within 0.01 eV. Here k is in the reciprocal axes of the conventional cell."]}, "run_times": {"this_calculation": ["The learned potential PET-MAD, first guess at the structure, which DFT may not use (22 atoms): 12 s on 4 vCPUs (AMD EPYC).", "r²SCAN single point, 3 runs (22 atoms): from 30 s (18 k-points, spin-polarised) to 41 s (64 k-points) on 16 vCPUs (Intel Xeon), summing to 1.7 min.", "r²SCAN relaxation, 2 runs (22 atoms): 28 s (15 k-points, 6 steps) and 29 s (18 k-points, 5 steps) on 16 vCPUs (Intel Xeon).", "r²SCAN single point with band energies, 2 runs (22 atoms, 18 k-points): 24 s (bands at 14 k-points) and 77 s (bands at 50 k-points) on 16 vCPUs (Intel Xeon).", "Together these used 70 vCPU-minutes."]}}